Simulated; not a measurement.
{"material": "amorphous Ge₈₆Ti₁₄ oxide", "nominal_atomic_percent": {"Ge": 28.67, "O": 66.67, "Ti": 4.67}, "how_its_cells_were_made": "The learned potential PET-MAD-S 1.6 cooled 6 melts of about 100 atoms (starting temperature 3300 to 3900 K) at 73 to 87 K/ps, with its pressure corrected to DFT's, to 45% of their starting temperature, and then to 300 K in a few ps. VASP, in r²SCAN+rVV10 without spin, then relaxed each glass's atoms and volume at 0 K. Springs kept the hot anions from pairing. So fast a quench leaves more disorder than a real glass has, and the composition may really crystallise or unmix.", "cell": "Number 4 of 6. One cell's values scatter about the glass's.", "atoms_in_the_cell": {"Ge": 29, "O": 68, "Ti": 5}, "structure": {"method": "A learned potential's quench, last relaxed in r²SCAN+rVV10 by our DFT code.", "cubic_cell_side_angstrom": 11.562, "positions_angstrom": {"Ge": [[9.1, 2.96, 9.76], [6.98, 4.99, 11.06], [5.8, 10.97, 4.85], [1.94, 1.7, 5.91], [5.65, 4.24, 4.58], [3.8, 8.56, 5.25], [11.09, 7.71, 7.84], [3.58, 6.34, 3.16], [7.55, 10.62, 2.35], [3.89, 10.04, 10.45], [6.76, 8.33, 6.23], [0.67, 0.32, 1.77], [10.77, 0.71, 4.48], [5.69, 2.98, 1.76], [11.46, 7.05, 0.34], [8.29, 5.82, 4.88], [2.22, 6.69, 7.85], [4.36, 6.02, 9.7], [4.47, 0.82, 7.18], [2.77, 1.99, 2.9], [5.97, 0.13, 0.12], [0.93, 4.54, 2.92], [3.63, 3.96, 7.24], [11.22, 6.3, 5.08], [11.34, 5.25, 9.45], [10.76, 9.88, 0.12], [8.71, 0.35, 9.89], [2.98, 7.41, 0.55], [9.28, 5.16, 1.73]], "O": [[8.02, 7.44, 5.46], [2.47, 5.21, 2.39], [11.11, 8.38, 10.82], [1.26, 2.85, 3.1], [6.59, 0.02, 3.45], [9.78, 1.83, 3.62], [2.06, 3.15, 6.84], [9.04, 1.76, 11.11], [2.37, 0.65, 1.86], [5.44, 9.35, 10.04], [6.95, 10.0, 5.76], [6.96, 0.03, 10.19], [5.4, 0.85, 5.7], [9.02, 1.6, 8.64], [0.11, 10.75, 7.72], [3.01, 1.46, 4.54], [8.79, 0.11, 1.74], [3.02, 5.66, 6.69], [11.17, 1.6, 1.25], [11.46, 5.49, 11.17], [3.63, 7.34, 8.77], [9.8, 11.21, 5.52], [1.15, 8.24, 8.39], [3.97, 2.86, 2.03], [0.66, 10.75, 0.44], [0.41, 6.86, 6.55], [7.08, 4.74, 5.46], [4.36, 2.31, 7.96], [10.28, 9.37, 1.74], [6.31, 3.14, 3.39], [6.03, 6.2, 10.22], [6.46, 10.29, 1.02], [5.07, 5.61, 3.66], [4.24, 4.53, 8.83], [8.43, 10.75, 8.38], [0.25, 1.43, 5.69], [4.11, 7.39, 1.87], [5.22, 10.99, 7.95], [5.84, 4.29, 0.63], [10.72, 7.71, 4.16], [8.54, 6.12, 3.13], [0.18, 11.31, 3.37], [5.19, 7.67, 5.83], [10.62, 3.69, 9.32], [10.12, 6.88, 1.47], [2.96, 9.01, 11.47], [1.36, 5.45, 8.8], [4.39, 10.0, 4.43], [1.34, 7.36, 1.24], [8.64, 3.5, 1.7], [9.67, 10.63, 10.6], [10.28, 6.5, 8.78], [4.31, 0.02, 11.19], [6.9, 8.47, 7.95], [2.69, 0.3, 6.86], [6.38, 1.59, 0.97], [9.82, 5.34, 5.53], [2.85, 7.46, 4.29], [10.95, 4.6, 2.15], [9.94, 8.78, 7.14], [8.01, 9.09, 3.05], [3.28, 6.04, 11.1], [4.51, 3.66, 5.71], [8.35, 5.72, 0.29], [7.68, 3.95, 9.8], [2.71, 9.05, 6.52], [2.74, 10.46, 9.2], [0.86, 5.24, 4.51]], "Ti": [[9.92, 10.59, 7.2], [9.46, 1.84, 1.78], [6.53, 10.06, 8.75], [1.87, 10.17, 7.71], [9.56, 8.13, 2.81]]}}, "density": {"method": "The volume that VASP's r²SCAN+rVV10 gave after the learned potential's quench.", "known_error": "It was 4% from the measured density (root mean square) in 45 oxide glasses and dense films.", "g_per_cm3": 3.69}, "thermal_conductivity": {"method": "Calculated by the harmonic theory of Allen and Feldman, in r²SCAN+rVV10 without spin, by our plane-wave PAW DFT code. That relaxed the cell's atoms again at its volume, to 0.003 eV/Å, and found its force constants by perturbation theory, at 500 eV and Γ. They were interpolated to 4×4×4 wavevectors, with the long-ranged forces of the Born charges. A mode's diffusivity sums its couplings to the others by the heat flux, and we gave that sum's delta function a Gaussian's standard deviation of 1.1 meV, which is four spacings of the lower half of the modes. The modes have Bose–Einstein statistics, and the structure is frozen at every temperature. Anharmonicity, the long free paths of sound waves, any electrons' heat and a film's interfaces are left out.", "known_error": "It usually reads low, and it failed its check on films. For about 55 bulk oxide glasses at room temperature, it gave a median 0.8 of the measured value, and 0.65 to 1.1 for eight in ten. About a quarter of those were measured as diffusivities, which we multiplied by our own heat capacities. For 19 oxide and nitride films the median was 0.8 too, but that range was 0.5 to 1.6, and it predicted the changes between one laboratory's films no better than assuming none. In–Zn and In–Ga–Zn oxides read 0.45 to 0.75, and no oxide of Hf or Zr could be checked. Other temperatures are nearly unchecked, and the cold values can be much lower still, as Si₃N₄'s was at 100 K.", "at_300_k_w_per_m_k": 0.601, "along_x_y_and_z_at_300_k_w_per_m_k": [0.601, 0.629, 0.573], "by_temperature_w_per_m_k": {"100 K": 0.366, "150 K": 0.465, "200 K": 0.526, "250 K": 0.569, "300 K": 0.601, "400 K": 0.644, "500 K": 0.669, "600 K": 0.686}}, "dielectric_response": {"method": "Perturbation theory in r²SCAN+rVV10 by our DFT code, on a shifted 2×2×2 mesh, with the ions' part from the harmonic modes at Γ. One soft mode can dominate that part in a cell.", "known_error": "These weren't themselves checked against measurements. In 356 oxide cells both constants were a median 2% above those of a method in VASP, whose static constant erred by about 25% against measured oxides. That one was 1.6 to 1.8 times too high for five of nine films with much La or Zr, and only 0.4 to 0.6 of the four highest measured constants, those of Nb₂O₅, SrTa₂O₆, LaLuO₃ and a bismuth borate.", "electronic_dielectric_constant": 2.93, "static_dielectric_constant": 7.06, "mean_born_charges_e": {"Ge": 3.42, "O": -1.77, "Ti": 4.31}}, "run_times": ["r²SCAN+rVV10 relaxation, perturbation theory with a field and Allen–Feldman sums in our DFT code (102 atoms): 734 s on 16 vCPUs (AMD EPYC)."]}